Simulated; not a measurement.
{"formula": "MnAlGeO5", "space_group": "Pnnm", "property": "band gap and magnetic moments under pressure", "method": {"name": "r²SCAN+U (U = 1.7 eV on Mn), from cells of slightly less and more volume with the shape and atoms relaxed, at 0 K", "program": "dft", "known_error": "In our tests of r²SCAN on nine mostly stiff crystals without moments, the gap's dE/d ln V was on average 1.0 eV from the measured one and its dE/dP 7 meV per GPa, though a soft crystal's error per GPa can be many times that, and those tests say nothing of a magnet's slopes."}, "notes": ["The remaining notes are on the crystal's structure and ground state.", "In our tests on oxides, the gap in r²SCAN with a U missed measured ones by 0.5 eV on average, and was about as often too wide as too narrow.", "r²SCAN+U can choose the wrong magnetic order, or give one to a crystal that really has none."], "values": {"gap_slope_with_pressure_meV_per_GPa": -29.0, "gap_slope_with_log_volume_eV": 3.57, "least_direct_gap_slope_with_log_volume_eV": 3.57, "log_moment_slope_with_log_volume": 0.11, "hydrostatic_bulk_modulus_GPa": 123}, "structure": {"cell": {"a": 8.201, "b": 8.265, "c": 5.746}, "sites": [["Mn", "4e", 0, 0, 0.2439], ["Al", "4g", 0.1207, 0.364, 0], ["Ge", "4g", 0.2501, 0.7478, 0], ["O", "4g", 0.0654, 0.1408, 0], ["O", "4g", 0.0998, 0.5968, 0], ["O", "4g", 0.4345, 0.6371, 0], ["O", "8h", 0.2484, 0.8656, 0.2498]], "relaxed_in": "r²SCAN+U (U = 1.7 eV on Mn)", "starting_structure": "a guess, made by putting other elements into another crystal's structure, and relaxing or resizing it with learned potentials"}, "ground_state": {"method": "r²SCAN+U", "program": "dft", "energy_above_hull_meV_per_atom": 0, "band_gap_eV": 2.17, "magnetic_order": "antiferromagnetic"}, "notes_on_the_results": {"notes": ["With 2% less and more volume (steps of 0.02 in ln V), and the shape and atoms relaxed, in the same magnetic order, the pressure changes by +2.58 and −2.35 GPa, which is a bulk modulus of 123 GPa. Each 1% of volume changes a by 0.45%, b by 0.36% and c by 0.19%.", "The r²SCAN+U gap changes by −72 meV when squeezed and by +71 meV when stretched, so dE/d ln V is 3.57 eV and dE/dP is −29.0 meV per GPa.", "The least direct gap changes by −73 meV when squeezed and by +70 meV when stretched, so its dE/d ln V is 3.57 eV and its dE/dP is −29.0 meV per GPa.", "The integral of the spin density's size, which is 0.52 μB per atom, changes by −0.23% when squeezed and by +0.22% when stretched, so d ln m/d ln V is 0.11."]}, "run_times": {"this_property": ["r²SCAN+U relaxation in a fixed cell, 6 runs (32 atoms, 120 k-points, spin-polarised): from 50 s (1 step) to 2.1 min (5 steps) on 16 vCPUs (AMD EPYC), summing to 9.3 min.", "r²SCAN+U single point with band energies, 3 runs (32 atoms, 120 k-points, spin-polarised): from 29 s (bands at 31 k-points) to 52 s (bands at 47 k-points) on 16 vCPUs (AMD EPYC), summing to 2.0 min.", "Together these used 3.0 vCPU-hours."]}}